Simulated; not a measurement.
{"formula": "AgIn2", "space_group": "I4/mcm", "property": "surface energy and work function", "of": {"face": "(1 0 1)", "termination": "In, with Ag at 0.42 Å beneath it as cut"}, "method": {"name": "r²SCAN on a slab", "program": "dft", "known_error": "In our r²SCAN tests, work functions were 0.2 eV too low on average and up to 0.7 (37 faces of 16 crystals), and five elements' mean surface energies within 21% of measurement; compounds' are untested."}, "notes": ["The surface stress is rough: in our test on one face of a metal, it went from 0.8 to 1.9 N/m with the mesh and the thickness.", "The cut breaks 22.8 In–In (3.02 to 3.54 Å), 13.0 Ag–In (2.97 Å) and 3.3 Ag–Ag (2.83 Å) bonds per nm², for the two new faces together.", "The slab is bare and stoichiometric. A learned potential (PET-OMat) chose its cut and starting positions, from which r²SCAN relaxed it. A reconstruction may have been missed, and no other thickness was tried.", "The remaining notes are on the crystal's structure and ground state.", "A real form can lie above another if it is made at high pressure or temperature. DFT can also misrank two forms, as r²SCAN puts rutile above anatase, and hcp Co above bcc."], "values": {"surface_energy_J_per_m2": 0.57, "work_function_eV": 4.15, "tensile_surface_stress_averaged_over_directions_N_per_m": 1.1, "outer_atoms_move_out_from_slab_middle_A": {"In": 0.08}}, "structure": {"cell": {"a": 6.896, "c": 5.656}, "sites": [["Ag", "4a", 0, 0, 0.25], ["In", "8h", 0.1548, 0.6548, 0]], "relaxed_in": "r²SCAN", "starting_structure": "a measured one from the Crystallography Open Database", "slab": {"atoms": 24, "thickness_A": 17.5, "surface_cell": {"a": 5.64, "b": 5.64, "gamma": 104.6}}}, "ground_state": {"method": "r²SCAN", "program": "dft", "energy_above_hull_meV_per_atom": 19, "magnetic_order": "none"}, "notes_on_the_results": {"notes": ["The remaining notes are on the crystal's structure and ground state.", "The crystal lies 19 meV per atom above another structure of this formula, one built by analogy with a form of AuIn₂, in space group Fm-3m."]}, "run_times": {"this_property": ["The learned potential PET-OMat, screening and relaxations of candidate slabs, 3 runs (at most 112 atoms): from 35 s (1 face) to 3.9 min (13 faces) on 16 vCPUs, summing to 5.2 min.", "r²SCAN relaxation in a fixed cell, 4 runs (cell with vacuum): from 52 s (18 atoms, 49 k-points, 3 steps) to 9.2 min (36 atoms, 28 k-points, 11 steps) on 16 vCPUs (AMD EPYC), summing to 15 min.", "r²SCAN single point, 5 runs: from 39 s (12 atoms, 840 k-points) to 4.0 min (36 atoms, 60 k-points, cell with vacuum) on 16 vCPUs (AMD EPYC), summing to 7.2 min.", "r²SCAN single point, 3 runs (6 atoms): from 70 s (1,400 k-points) to 2.0 min (1,520 k-points) on 4 vCPUs (AMD EPYC), summing to 4.4 min.", "Together these used 7.5 vCPU-hours.", "These runs were for 4 cuts of its faces together."]}}